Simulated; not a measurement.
{"fragment": "HCOOH", "formula": "CH2O2", "covered_by": "CH2CHCHCH2*, 2 in the cell, or 1.8 a nm²", "face": "Mo(110)", "about": "Part of a network of reactions for the thermal atomic layer deposition of Mo on itself. The slab was cut from the crystal at rev-vdW-DF2's lattice (a = 3.149 Å), and is 6.7 Å thick, with its lowest 50% of atoms held. In rev-vdW-DF2's tests of this slab with Cl, CO and an adatom, a finer k-mesh than the energies' moved an energy of adsorption by up to 0.03 eV (1.5%), a wider cell (where the site was the same) by 0.02 eV (0.8%), and more held layers by 0.02 eV (0.9%), where the percentages are of those energies' mean size. ", "method": "Plane-wave PAW DFT in our DFT code. rev-vdW-DF2 made the structures and vibrations, from starts that learned potentials proposed, and r²SCAN+rVV10, optB88-vdW and RPBE are single points on those structures. optB88-vdW is close kin to rev-vdW-DF2, so their agreement shows little. RPBE has no dispersion, so it binds large fragments too weakly, to the slab and to each other. A star marks what is adsorbed. Energies are electronic, with no zero-point energy unless they say so. PET-MAD ran with D3 dispersion. The slab is Mo64, with its lowest 32 atoms held, in a cell of 1.12 nm² by 22.5 Å, with a dipole correction. Its k-mesh is 2×2 shifted for structures and 3×3 for energies, which are extrapolated from a Gaussian smearing of 0.2 eV. Each energy had a search for lower electronic states. rev-vdW-DF2's also tested for a magnet, and the other methods have spin only where it found one. In a bond or a structure the slab's atoms are marked (s) and the layer's (l), and z is from the slab's highest atom under the layer alone. Atoms count as bonded within 1.22 times the sum of their covalent radii plus 0.1 Å, and hollows of different stacking aren't told apart. Wavenumbers are with the slab held still, so by the reduced mass the stretch of a bond to one of its atoms is too low, by up to about half where that atom is much the lighter. The layer is held still too, so the stretch of a heavy atom's bond to one of its light atoms can be several times too low. The layer's copies are spectators, and whatever the equation names is added to them. Every structure has that same count, which stay whole on the slab but are arranged anew, and its energy is taken against the layer alone, as its own search arranged it, which needn't be the lowest way. What is added can squeeze the spectators into the rest of a small cell, which can cost more than on a wide face at this coverage. Only a metal atom that is added, bare or in a complex, may bond to spectators, and not if one of its ligands is their like. Any other bond to one counts as another species, and so as another step. Whether such a layer would form, or last at a process's temperature, isn't tested here.", "the_layer_alone_in_rev-vdW-DF2": {"copies_by_their_bonds": {"C to 2 Mo (×4); H to 1 Mo": 1, "C to 1 Mo; C to 2 Mo (×2); C to 3 Mo; H to 1 Mo (×2)": 1}}, "known_errors": ["Against 9 binding energies of H, O and small molecules on Ru, Rh and Ir, derived from measurements, the mean absolute error was 0.33 eV (29% of the mean size) in rev-vdW-DF2, 0.49 (43%) in r²SCAN+rVV10, 0.33 (29%) in optB88-vdW and 0.29 (25%) in RPBE. In rev-vdW-DF2, all of them were too strong. RPBE's error is mostly that of NH₃ and two alkanes, which it binds too weakly or not at all. In rev-vdW-DF2, 7 differences between them of over 0.2 eV (0.61 on average) were 25% off, and 100% had the right sign. So rev-vdW-DF2 missed our pass mark (0.2 eV and 25%, with differences under 50% off and 85% right in sign). Trends between faces are barely tested. No measured case had a halogen, a precursor or a large ligand, or was on Mo or a compound.", "That check is of clean faces. Among spectators only two values were checked, water's binding among O on Ru and CO's barrier to burning among O on Rh (with 0.44 of a layer, against the measured 0.5), and the mean absolute error was 0.18 eV (20% of the mean size) in rev-vdW-DF2, 0.33 (37%) in r²SCAN+rVV10, 0.18 (21%) in optB88-vdW and 0.27 (30%) in RPBE. These are too few for a pass.", "A lower arrangement may exist. A fragment that is no step's reactant has seldom had such a start.", "Of 161 random states and tops on covered faces, a search twice as long from another seed found one lower by over 0.1 eV for 29 (18%), by 1.12 eV at most, and only a higher one for 25. It found one for 1 of the 2 that had none.", "In 14 random cases with no spin in the narrower cells, VASP's r²SCAN+rVV10 gave the saddles' heights over their two ends within 0.008 eV of this program's on average (1.0% of their mean size), and 0.04 eV at worst."], "search": "The learned potential PET-MAD relaxed 72 starts, and then 32 changes to the lowest. Some were set aside, as it broke up (2 starts). Another learned potential relaxed the lowest again. DFT relaxed 6 of the proposed structures. The given state is from one that was taken from the path of a step.", "reaction": "HCOOH(g) → HCOOH*", "its_energy_eV": {"covered": {"rev-vdW-DF2": -1.63, "r²SCAN+rVV10": -1.86, "optB88-vdW": -1.69, "RPBE": -0.53, "range": "1.33 eV, 93% of their mean size (0.23 eV without RPBE)", "signs": "agree"}, "clean": {"rev-vdW-DF2": -1.69, "r²SCAN+rVV10": -1.93, "optB88-vdW": -1.72, "RPBE": -0.67}}, "rise_from_the_clean_face_eV": {"rev-vdW-DF2": 0.06, "r²SCAN+rVV10": 0.07, "optB88-vdW": 0.03, "RPBE": 0.14, "range": "0.11 eV, of values near zero (0.04 eV without RPBE)", "signs": "too near zero to tell"}, "in_rev-vdW-DF2": {"bonded": "O to 2 Mo; C to 1 Mo; O to 1 Mo", "bonded_on_the_clean_face": "O to 2 Mo; C to 1 Mo; O to 1 Mo", "bonds_to_the_slab_Å": {"O1–Mo(s)": [2.18, 2.18], "C2–Mo(s)": [2.21], "O4–Mo(s)": [2.26]}, "own_bonds_Å": {"O1–C2": 1.41, "C2–H3": 1.11, "C2–O4": 1.49, "O4–H5": 0.98}, "bader_charge_e": -1.06, "bader_charges_e": {"O1": -1.1, "C2": 0.56, "H3": 0.01, "O4": -1.07, "H5": 0.54}, "work_function_eV": {"the_layer_alone": 3.87, "with_it": 3.64}, "wavenumbers_cm-1": "145 162 235 303 354 450 487 538 752 883 1086 1183 1260 2884 3465", "to_the_nearest_spectators_Å": ["H3–H(l) 2.31", "O1–H(l) 2.80"], "structure_Å": "O1 0.00 0.00 1.53; C2 1.33 0.42 1.79; H3 1.35 1.01 2.72; O4 2.15 -0.79 2.06; H5 1.59 -1.46 2.51; Mo(s) -0.88 1.15 -0.10; Mo(s) 0.08 -1.41 -0.13; Mo(s) 2.00 1.28 -0.14; Mo(s) 2.81 -1.37 -0.01; H(l) 0.16 2.98 2.52; H(l) -2.30 -1.06 2.72"}, "run_times": ["a search for a fragment's layers with the learned potential PET-MAD (114 atoms): 840 s on 16 vCPUs (AMD EPYC).", "anneals by molecular dynamics, and relaxations with a learned potential, and not DFT (84 atoms): 120 s on one shared H100.", "relaxations with a learned potential, and not DFT, 2 runs (84 to 89 atoms): 1 to 2 s each on one shared H100.", "rev-vdW-DF2 relaxation of a slab in our DFT code, 11 runs (84 to 89 atoms): 57 to 247 s each on 16 vCPUs (AMD EPYC, Intel Xeon).", "rev-vdW-DF2 single point on a slab in our DFT code, with a search for lower electronic states, 4 runs (84 to 89 atoms): 33 to 484 s each on 16 vCPUs (AMD EPYC, Intel Xeon).", "a search for a fragment's poses with the learned potential PET-MAD (69 atoms): 295 s on 16 vCPUs (AMD EPYC).", "a search for a fragment's poses among spectators with the learned potential PET-MAD (89 atoms): 507 s on 16 vCPUs (AMD EPYC).", "r²SCAN+rVV10 single point on a slab in our DFT code, with a search for lower electronic states, 2 runs (84 to 89 atoms): 195 to 206 s each on 16 vCPUs (AMD EPYC, Intel Xeon).", "optB88-vdW single point on a slab in our DFT code, with a search for lower electronic states, 2 runs (84 to 89 atoms): 70 to 84 s each on 16 vCPUs (AMD EPYC).", "RPBE single point on a slab in our DFT code, with a search for lower electronic states, 2 runs (84 to 89 atoms): 38 to 57 s each on 16 vCPUs (AMD EPYC).", "rev-vdW-DF2 force constants of an adsorbate by finite differences in our DFT code (89 atoms): 1,031 s on 16 vCPUs (Intel Xeon)."]}